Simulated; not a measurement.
{"formula": "C12H19BO3", "space_group": "P-1", "property": "electric field gradients and quadrupole couplings", "method": {"name": "r²SCAN+rVV10", "program": "dft", "known_error": "In our tests on 74 crystals, 83 quadrupole couplings of various elements lay typically 10% from the measured ones, and within 25% four times in five, though small ones can be far off."}, "notes": ["The gradients are for atoms at rest. Vzz is the tensor's principal value of largest size. A coupling is the size of eQVzz/h, for the isotope's tabulated quadrupole moment Q (Stone, IAEA, INDC(NDS)-0833, 2021). A site's number counts its element's sites in the structure's order.", "Our tests had no ²H. Where water or a CH₃, NH₃ or NH₄ group turns, a measured coupling is an average, and can be far smaller.", "The remaining notes are on the crystal's structure and ground state.", "In a crystal of molecules, the gap in r²SCAN+rVV10 was typically 35 to 45% narrower than by G₀W₀ in our tests."], "caution": "Some of these results are doubtful; see the notes after them.", "values": {"sites": {"C1": {"Vzz_1e21_V_per_m2": 0.34, "asymmetry": 0.44}, "C2": {"Vzz_1e21_V_per_m2": -0.51, "asymmetry": 0.58}, "C3": {"Vzz_1e21_V_per_m2": -0.45, "asymmetry": 0.86}, "C4": {"Vzz_1e21_V_per_m2": 0.32, "asymmetry": 0.75}, "C5": {"Vzz_1e21_V_per_m2": 4.43, "asymmetry": 0.04}, "C6": {"Vzz_1e21_V_per_m2": 1.82, "asymmetry": 0.32}, "C7": {"Vzz_1e21_V_per_m2": 3.27, "asymmetry": 0.13}, "C8": {"Vzz_1e21_V_per_m2": 0.54, "asymmetry": 0.95}, "C9": {"Vzz_1e21_V_per_m2": -3.69, "asymmetry": 0.03}, "C10": {"Vzz_1e21_V_per_m2": 3.2, "asymmetry": 0.16}, "C11": {"Vzz_1e21_V_per_m2": 2.19, "asymmetry": 0.34}, "C12": {"Vzz_1e21_V_per_m2": 2.76, "asymmetry": 0.55}, "H1": {"Vzz_1e21_V_per_m2": 2.78, "asymmetry": 0.02, "isotope": "2H", "quadrupole_coupling_size_MHz": 0.192, "highest_NQR_line_MHz": 0.145}, "H2": {"Vzz_1e21_V_per_m2": 2.59, "asymmetry": 0.07, "isotope": "2H", "quadrupole_coupling_size_MHz": 0.179, "highest_NQR_line_MHz": 0.137}, "H3": {"Vzz_1e21_V_per_m2": 2.8, "asymmetry": 0.02, "isotope": "2H", "quadrupole_coupling_size_MHz": 0.194, "highest_NQR_line_MHz": 0.147}, "H4": {"Vzz_1e21_V_per_m2": 2.72, "asymmetry": 0.02, "isotope": "2H", "quadrupole_coupling_size_MHz": 0.188, "highest_NQR_line_MHz": 0.142}, "H5": {"Vzz_1e21_V_per_m2": 2.7, "asymmetry": 0.03, "isotope": "2H", "quadrupole_coupling_size_MHz": 0.187, "highest_NQR_line_MHz": 0.141}, "H6": {"Vzz_1e21_V_per_m2": 2.73, "asymmetry": 0.03, "isotope": "2H", "quadrupole_coupling_size_MHz": 0.189, "highest_NQR_line_MHz": 0.143}, "H7": {"Vzz_1e21_V_per_m2": 2.96, "asymmetry": 0.09, "isotope": "2H", "quadrupole_coupling_size_MHz": 0.205, "highest_NQR_line_MHz": 0.158}, "H8": {"Vzz_1e21_V_per_m2": 2.85, "asymmetry": 0.02, "isotope": "2H", "quadrupole_coupling_size_MHz": 0.197, "highest_NQR_line_MHz": 0.149}, "H9": {"Vzz_1e21_V_per_m2": 2.87, "asymmetry": 0.06, "isotope": "2H", "quadrupole_coupling_size_MHz": 0.198, "highest_NQR_line_MHz": 0.152}, "H10": {"Vzz_1e21_V_per_m2": 2.77, "asymmetry": 0.02, "isotope": "2H", "quadrupole_coupling_size_MHz": 0.192, "highest_NQR_line_MHz": 0.145}, "H11": {"Vzz_1e21_V_per_m2": 3.61, "asymmetry": 0.08, "isotope": "2H", "quadrupole_coupling_size_MHz": 0.249, "highest_NQR_line_MHz": 0.192}, "H12": {"Vzz_1e21_V_per_m2": 2.61, "asymmetry": 0.07, "isotope": "2H", "quadrupole_coupling_size_MHz": 0.18, "highest_NQR_line_MHz": 0.138}, "H13": {"Vzz_1e21_V_per_m2": 2.74, "asymmetry": 0.02, "isotope": "2H", "quadrupole_coupling_size_MHz": 0.189, "highest_NQR_line_MHz": 0.143}, "H14": {"Vzz_1e21_V_per_m2": 2.74, "asymmetry": 0.02, "isotope": "2H", "quadrupole_coupling_size_MHz": 0.189, "highest_NQR_line_MHz": 0.143}, "H15": {"Vzz_1e21_V_per_m2": 3.25, "asymmetry": 0.11, "isotope": "2H", "quadrupole_coupling_size_MHz": 0.224, "highest_NQR_line_MHz": 0.174}, "H16": {"Vzz_1e21_V_per_m2": 2.85, "asymmetry": 0.07, "isotope": "2H", "quadrupole_coupling_size_MHz": 0.197, "highest_NQR_line_MHz": 0.151}, "H17": {"Vzz_1e21_V_per_m2": 2.68, "asymmetry": 0.02, "isotope": "2H", "quadrupole_coupling_size_MHz": 0.185, "highest_NQR_line_MHz": 0.14}, "H18": {"Vzz_1e21_V_per_m2": 2.92, "asymmetry": 0.07, "isotope": "2H", "quadrupole_coupling_size_MHz": 0.201, "highest_NQR_line_MHz": 0.154}, "H19": {"Vzz_1e21_V_per_m2": 2.73, "asymmetry": 0.02, "isotope": "2H", "quadrupole_coupling_size_MHz": 0.188, "highest_NQR_line_MHz": 0.142}, "B": {"Vzz_1e21_V_per_m2": 3.05, "asymmetry": 0.48, "Vzz_axis": "at 89° to its shortest bond (to O)", "isotope": "11B", "quadrupole_coupling_size_MHz": 2.99, "highest_NQR_line_MHz": 1.55}, "O1": {"Vzz_1e21_V_per_m2": 9.86, "asymmetry": 0.35, "isotope": "17O", "quadrupole_coupling_size_MHz": 6.1, "highest_NQR_line_MHz": 1.79}, "O2": {"Vzz_1e21_V_per_m2": 10.7, "asymmetry": 0.45, "isotope": "17O", "quadrupole_coupling_size_MHz": 6.62, "highest_NQR_line_MHz": 1.92}, "O3": {"Vzz_1e21_V_per_m2": 16.8, "asymmetry": 0.67, "isotope": "17O", "quadrupole_coupling_size_MHz": 10.4, "highest_NQR_line_MHz": 2.92}}}, "structure": {"cell": {"a": 4.989, "b": 9.796, "c": 12.622, "alpha": 76.7, "beta": 83, "gamma": 73.85}, "sites": [["C", "2i", -0.0223, 0.1674, 0.4038], ["C", "2i", 0.0444, 0.3076, 0.3411], ["C", "2i", 0.0706, 0.479, 0.8198], ["C", "2i", 0.1417, 0.6166, 0.7533], ["C", "2i", 0.2093, 0.2654, 0.9771], ["C", "2i", 0.2275, 0.9982, 0.128], ["C", "2i", 0.2445, 0.8709, 0.2063], ["C", "2i", 0.2663, 0.4053, 0.9115], ["C", "2i", 0.3905, 0.0903, 0.1354], ["C", "2i", 0.4163, 0.0744, 0.7031], ["C", "2i", 0.4325, 0.9467, 0.779], ["C", "2i", 0.4224, 0.8304, 0.292], ["H", "2i", 0.0194, 0.0872, 0.3523], ["H", "2i", -0.0087, 0.2816, 0.0104], ["H", "2i", 0.0213, 0.3824, 0.3958], ["H", "2i", 0.0811, 0.4041, 0.766], ["H", "2i", 0.1467, 0.4933, 0.1469], ["H", "2i", 0.1256, 0.6915, 0.8079], ["H", "2i", 0.0854, 0.0262, 0.0635], ["H", "2i", 0.1048, 0.118, 0.4742], ["H", "2i", 0.1145, 0.801, 0.2004], ["H", "2i", 0.2425, 0.8136, 0.5664], ["H", "2i", 0.1633, 0.3436, 0.5827], ["H", "2i", 0.2531, 0.183, 0.927], ["H", "2i", 0.2637, 0.2847, 0.3101], ["H", "2i", 0.2506, 0.4791, 0.9666], ["H", "2i", 0.2698, 0.5317, 0.4534], ["H", "2i", 0.2764, 0.0999, 0.6377], ["H", "2i", 0.3612, 0.5902, 0.7219], ["H", "2i", 0.31, 0.8733, 0.7741], ["H", "2i", 0.4831, 0.3814, 0.8777], ["B", "2i", 0.4393, 0.6889, 0.3797], ["O", "2i", 0.2241, 0.6233, 0.3991], ["O", "2i", 0.3328, 0.376, 0.558], ["O", "2i", 0.3926, 0.2169, 0.0649]], "relaxed_in": "r²SCAN+rVV10", "starting_structure": "a measured one from the Crystallography Open Database"}, "ground_state": {"method": "r²SCAN+rVV10", "program": "dft", "energy_above_hull_meV_per_atom": 122, "magnetic_order": "none"}, "notes_on_the_results": {"notes": ["By Löwdin's projections, B's p orbital along the axis of Vzz holds 0.48 electrons, and the two across it 0.65 each on average. These counts move charge from anions to cations, so they compare only between sites with like neighbours, and to about 0.03 electron. In our tests an imbalance of under 0.2 electron followed the gradient poorly.", "Where the asymmetry is near 1, Vzz's sign and axis say little.", "The remaining notes are on the crystal's structure and ground state.", "Its volume ends 9% smaller than in the measured structure from which it began. The calculation leaves out thermal and zero-point expansion."]}, "run_times": {"this_property": ["r²SCAN+rVV10 single point with electric field gradients (70 atoms, 80 k-points): 30 s on 16 vCPUs (AMD EPYC).", "r²SCAN+rVV10 single point (70 atoms, 80 k-points): 43 s on 16 vCPUs (AMD EPYC).", "Together these used 19 vCPU-minutes."]}}